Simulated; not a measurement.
{"formula": "KLaS2", "space_group": "R-3m", "property": "point defect", "of": {"defect": "Zr on La's site"}, "method": {"name": "DD-RSH-CAM supercell at one k-point, with the atoms held where r²SCAN+rVV10 left them after a search in PBEsol, and corrected for its size", "program": "VASP 6.6.1, with our DFT code for the band gap and the permittivities, and pydefect 0.10.1 for the correction", "known_error": "Seventeen donors' levels were 0.19 eV from measured ones on average, but the six deeper than 0.1 eV were 0.4 off and the worst 1.7."}, "notes": ["Charges from +1 to −3 were calculated, in a supercell of 48 atoms whose images lie 11.5 Å apart. There, at one mean-value k-point, away from Γ, VASP relaxed 18 defect structures with PBEsol, and then, with r²SCAN+rVV10, the best at each charge that the defect held. A relaxation stops, often at its first step in the second functional, once it is predicted to gain under 4 meV more in the first or 8 meV in the second, and that gain is counted. One that runs out of steps may have up to 50 meV left. The size correction (after Kumagai and Oba) uses a static permittivity of 7.2 to 13.9 by axis.", "Only the nearest neighbours are listed, so longer bonds may be left out.", "The remaining notes are on the crystal's structure and ground state.", "The gap in r²SCAN+rVV10 is typically 20 to 30% too narrow, by our tests."], "caution": "Some of these results are doubtful; see the notes after them.", "structure": {"cell": {"a": 4.273, "c": 21.747}, "sites": [["K", "3a", 0, 0, 0], ["La", "3b", 0, 0, 0.5], ["S", "6c", 0, 0, 0.2374]], "relaxed_in": "r²SCAN+rVV10", "starting_structure": "a measured one from the Crystallography Open Database"}, "values": {"host_band_gap_eV": 4.22, "stable_charges": [1, 0], "further_charges_may_be_stable": true, "transition_levels": [{"charges": "+1/0", "above_valence_band_eV": 3.51, "below_conduction_band_eV": 0.71}]}, "ground_state": {"method": "r²SCAN+rVV10", "program": "our DFT code", "energy_above_hull_meV_per_atom": 0, "magnetic_order": "none"}, "notes_on_the_results": {"notes": ["VASP then ran DD-RSH-CAM on five of the defect's structures and on the perfect cell, with the atoms held. Those are the states that were stable in r²SCAN or might become so, with any other spin that lay lowest in PBEsol but that neither of the two could hold, and the hybrid hasn't tested any other charge. The valence-band top is the perfect cell's highest level, moved by r²SCAN's step from its k-point to the true top, and the gap of 4.2 eV is DD-RSH-CAM's by our DFT code. DD-RSH-CAM's share of exact exchange falls from 100% at short range to 23% at long range, which is the inverse of the crystal's electronic permittivity, and is half way between at 0.4 Å.", "As the Fermi level rises through the gap, the defect's charge goes from +1 to 0. (+1/0) lies 3.51 eV above the valence-band top and 0.71 eV below the conduction-band bottom. No negative state was found to be stable in the gap (but no starting structure put a second electron into the first one's distortion).", "Counting from the valence-band top, the study from r²SCAN+rVV10's energies, in HSE06's gap of 3.5 eV, has (+1/0) at 2.73 eV. That puts (+1/0) 0.76 eV below HSE06's conduction-band bottom. That study's energy at a charge of 0 isn't plain r²SCAN's, whose self-interaction tends to spread a carrier. The trapped electron's energy is taken from its orbital, as calculated in the same structure without that carrier.", "At a charge of +1, it has 6 S at 2.64 Å, where La had 6 S at 2.91 Å. At a charge of 0, with one unpaired electron and 87% of the atoms' spin on one Zr, it has 6 S at 2.66 to 2.72 Å, where La had 6 S at 2.91 Å.", "With self-interaction taken out, the study in r²SCAN traps an electron 0.76 eV from the conduction-band bottom, at a charge of 0. Methods can differ by half an eV or more on such a carrier, even on one structure.", "Where Zr has a partly filled d or f shell, its levels are less sure, since its structures and spins come from semilocal functionals, and a hybrid too can misplace such a shell. Much of the conduction-band bottom lies on La, whose 4f levels r²SCAN+rVV10 misplaces, so the defect's levels are less sure than usual."]}, "run_times": {"this_property": ["Our DFT code, r²SCAN DFPT permittivity and Born charges with their ground state (4 atoms, 108 k-points, further k-points of its own for the field's response): 13 s on 4 vCPUs (AMD EPYC).", "Our DFT code, RPA@r²SCAN dielectric matrix at one q-point with its ground state (4 atoms, 4 k-points, 1,029 empty bands, 150 eV screening cutoff): 11 s on 16 vCPUs (Intel Xeon).", "Our DFT code, DD-RSH-CAM single point (4 atoms, 108 k-points): 13 s on 16 vCPUs (Intel Xeon).", "Our DFT code, DD-RSH-CAM's screened stand-in single point with band energies (4 atoms, 108 k-points, bands at 1 k-point): 44 s on 16 vCPUs (Intel Xeon).", "Our DFT code, r²SCAN single point, 2 runs (4 atoms): 4 s (108 k-points) and 5 s (392 k-points) on 4 vCPUs (AMD EPYC).", "Our DFT code, r²SCAN single point with band energies, 2 runs (4 atoms, 108 k-points): 5 s (bands at 68 k-points) and 6 s (bands at 8 k-points) on 4 vCPUs (AMD EPYC).", "Our DFT code, HSE06 single point with band energies (4 atoms, 108 k-points, bands at 1 k-point): 20 s on 16 vCPUs (Intel Xeon).", "Our DFT code, r²SCAN single point with band energies (4 atoms, 196 k-points, bands at 4 k-points): 5 s on 4 vCPUs (Intel Xeon).", "Our DFT code, r²SCAN DFPT Γ-point phonons, permittivity and Born charges with their ground state (4 atoms, 108 k-points, further k-points of its own for the field's response): 33 s on 4 vCPUs (Intel Xeon).", "pydefect, finite-size charge corrections, 29 runs: 2 to 4 s each on 4 vCPUs, summing to 73 s.", "Its runs, timed or not, include those on the perfect crystal, and the semilocal search for the defect's structures."]}}